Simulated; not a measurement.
{"formula": "ScTe2", "space_group": "C2/m", "property": "electric field gradients and quadrupole couplings", "method": {"name": "r²SCAN+rVV10", "program": "dft", "known_error": "In our tests on 74 crystals, 83 quadrupole couplings of various elements lay typically 10% from the measured ones, and within 25% four times in five, though small ones can be far off."}, "notes": ["The gradients are for atoms at rest. Vzz is the tensor's principal value of largest size. A coupling is the size of eQVzz/h, for the isotope's tabulated quadrupole moment Q (Stone, IAEA, INDC(NDS)-0833, 2021). A site's number counts its element's sites in the structure's order.", "Spin–orbit coupling is left out, which can move the gradients at and beside Te. In our tests it moved some heavy elements' by next to nothing, and Bi's in Bi₂Se₃ by over half."], "caution": "Some of these results are doubtful; see the notes after them.", "values": {"sites": {"Sc": {"Vzz_1e21_V_per_m2": -0.55, "asymmetry": 0.27, "Vzz_axis": "at 46° to its shortest bond (to Te)", "isotope": "45Sc", "quadrupole_coupling_size_MHz": 2.94, "highest_NQR_line_MHz": 0.626}, "Te1": {"Vzz_1e21_V_per_m2": 58.8, "asymmetry": 0.03}, "Te2": {"Vzz_1e21_V_per_m2": -5.75, "asymmetry": 0.02}}}, "structure": {"cell": {"a": 10.729, "b": 3.954, "c": 8.73, "beta": 120.95}, "sites": [["Sc", "4i", 0.1619, 0, 0.1921], ["Te", "4i", 0.1426, 0, 0.5339], ["Te", "4i", 0.4116, 0, 0.1095]], "relaxed_in": "r²SCAN+rVV10", "starting_structure": "a calculated one from the Alexandria database"}, "ground_state": {"method": "r²SCAN+rVV10", "program": "dft", "energy_above_hull_meV_per_atom": 80, "magnetic_order": "none"}, "notes_on_the_results": {"notes": ["At Te1 and Te2, a coarser mesh of k-points may change the gradient by up to a quarter, or by 0.04 × 10²¹ V/m² where it is small.", "The remaining notes are on the crystal's structure and ground state.", "Another structure of this formula, one from Alexandria in space group Immm, lies 24 meV per atom below the crystal."]}, "run_times": {"this_property": ["r²SCAN+rVV10 single point with electric field gradients, 2 runs (6 atoms): 14 s (1,200 k-points) and 41 s (2,688 k-points) on 16 vCPUs (AMD EPYC)."]}}